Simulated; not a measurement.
{"series": "infrared bands: recombinative desorption, as the site changes (reaction: H* + H* → H₂(g); crystal: Si; face: (001)-2×1; cover of the other sites: H; site's atoms: Si and Ge)", "what_changes": "the site", "about": "These values are gathered from the members' own records, and the series may have further members that aren't given here. A pair of members is compared in the methods that have both. The methods disagree on it if two put it in opposite orders, each by more than any stated margin, and it's otherwise too close to tell if one is within that margin. Signs are counted likewise. A percentage is null where the mean size is within the margin. Agreement between methods doesn't show that they're right.", "quantities": [{"quantity": "the harmonic wavenumber of the mean A–H stretch of AH, after the step, in cm⁻¹", "methods_and_checks": ["Plane-wave PAW DFT on slabs in VASP 6.6.1, with each method's force constants at its own minimum, for the atoms around the named group alone. In the quantity's name, M stands for an added group's central atom, A for one of the face's own atoms other than C, N, O or a chalcogen, and Hal for a halogen. A mean is over r²SCAN+rVV10's modes of that motion, by our code's assignment, whatever their phase or intensity, so neither it nor a highest mode need be where a member's band peaks. The other methods' modes are matched to those. Anharmonicity, which these values lack, lowers a stretch of H by about 4%, or more if it's hydrogen-bonded. Against 31 measured bands of groups on semiconductors, r²SCAN+rVV10's wavenumbers (with anharmonicity for stretches of H, and otherwise harmonic) are a median 0.6% off, or 12 cm⁻¹, with 12 too high. 30 are within 6%, and the worst is 7% off. Of 23 differences of 20 cm⁻¹ or more between like bands, 23 have the right sign, and their median error is 30%. That passed our marks, which were a median of 2.5%, nine in ten within 6%, four signs in five, and differences to 50%."], "members": [{"member": "with both atoms from the first of two neighbouring top atoms that aren't dimerised (SiH–H and GeH–H)", "note": "Here it's the mean Ge–H stretch of GeH on two Si.", "r²SCAN+rVV10": 2062.0, "rev-vdW-DF2": 1973.0}, {"member": "with one atom from each of two neighbouring top atoms that aren't dimerised (SiH–H and GeH–H)", "note": "Here it mixes the Ge–H stretch of GeH on three Si (50%) and the Si–H stretch of SiH on Ge and two Si (50%).", "r²SCAN+rVV10": 2115.0, "rev-vdW-DF2": 2033.0, "PBEsol": 2055.0}], "agreement": {"margin": 10.0, "all methods": {"on_each_member's_sign": {"agree": 2, "disagree": 0}, "on_each_pair's_order": {"agree": 1, "disagree": 0}}, "rev-vdW-DF2 against r²SCAN+rVV10": {"on_each_member's_sign": {"agree": 2, "disagree": 0}, "on_each_pair's_order": {"agree": 1, "disagree": 0}, "mean_difference": -85.5, "mean_absolute_difference_as_percent_of_the_mean_size": 4.1, "mean_absolute_difference_in_changes_between_members_as_percent_of_their_mean_size": 13.2}}}]}